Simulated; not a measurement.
{"material": "amorphous Ti₅₅Hf₄₅ oxide", "nominal_atomic_percent": {"Hf": 15.0, "O": 66.67, "Ti": 18.33}, "how_its_cells_were_made": "The learned potential PET-MAD-S 1.6 cooled 6 melts of about 100 atoms (starting temperature 3700 to 4200 K) at 82 to 93 K/ps, with its pressure corrected to DFT's, to 45% of their starting temperature, and then to 300 K in a few ps. VASP, in r²SCAN+rVV10 without spin, then relaxed each glass's atoms and volume at 0 K. Springs kept the hot anions from pairing. So fast a quench leaves more disorder than a real glass has, and the composition may really crystallise or unmix.", "cell": "Number 2 of 5. One cell's values scatter about the glass's.", "atoms_in_the_cell": {"Hf": 15, "O": 66, "Ti": 18}, "structure": {"method": "A learned potential's quench, last relaxed in r²SCAN+rVV10 by our DFT code.", "cubic_cell_side_angstrom": 10.396, "positions_angstrom": {"Hf": [[2.7, 6.6, 8.52], [3.54, 9.33, 9.89], [0.48, 9.2, 8.63], [5.94, 0.95, 7.31], [5.29, 1.85, 0.22], [5.03, 5.63, 5.27], [10.06, 1.25, 6.48], [2.74, 7.93, 3.45], [2.71, 4.45, 3.29], [2.93, 1.0, 2.36], [7.9, 8.54, 6.86], [8.12, 0.23, 9.77], [8.25, 3.92, 6.4], [8.08, 3.72, 9.78], [6.05, 9.35, 1.78]], "O": [[1.19, 0.09, 5.15], [9.19, 0.6, 4.58], [6.01, 7.45, 4.99], [8.94, 8.4, 8.73], [4.48, 0.62, 8.97], [4.79, 9.78, 6.56], [9.04, 2.04, 0.07], [2.11, 9.82, 7.59], [1.43, 2.19, 7.07], [10.09, 9.89, 0.18], [3.74, 1.57, 6.72], [6.81, 1.94, 9.06], [3.34, 2.43, 0.91], [9.92, 0.71, 8.46], [1.83, 8.22, 9.94], [1.69, 4.91, 7.51], [7.01, 5.09, 5.24], [8.82, 5.8, 9.12], [5.87, 1.96, 5.47], [10.04, 3.13, 5.58], [4.36, 5.85, 7.13], [5.13, 2.08, 2.43], [1.15, 5.04, 4.53], [8.74, 7.75, 5.04], [9.9, 9.12, 2.83], [4.04, 5.55, 9.72], [1.25, 5.5, 9.89], [9.17, 5.88, 3.34], [7.22, 8.82, 0.13], [4.64, 7.82, 0.85], [6.38, 3.57, 0.71], [7.13, 9.98, 8.15], [6.83, 0.67, 0.89], [2.6, 2.5, 3.69], [1.43, 4.24, 1.72], [4.1, 7.98, 8.59], [4.85, 3.93, 4.02], [3.82, 0.5, 4.32], [9.4, 3.69, 8.13], [6.44, 10.36, 3.5], [9.18, 4.56, 0.87], [6.22, 5.59, 2.6], [3.83, 4.86, 1.6], [9.65, 7.27, 0.75], [6.57, 6.12, 10.2], [9.59, 5.59, 6.38], [1.44, 2.84, 9.62], [1.34, 6.96, 2.16], [4.61, 8.69, 3.15], [7.31, 7.93, 2.55], [7.57, 2.74, 3.55], [0.95, 7.81, 4.66], [8.01, 1.86, 6.5], [2.14, 9.43, 2.16], [3.18, 3.91, 5.62], [3.88, 3.11, 9.05], [6.8, 4.37, 7.99], [2.01, 0.44, 9.76], [0.79, 7.22, 7.85], [3.32, 8.52, 5.29], [6.82, 7.09, 7.73], [6.99, 9.95, 5.74], [1.02, 1.4, 1.76], [3.6, 6.19, 3.95], [9.77, 9.46, 6.61], [4.36, 0.04, 1.07]], "Ti": [[10.21, 6.34, 4.74], [7.45, 1.16, 4.51], [2.8, 4.0, 0.06], [4.11, 2.32, 4.98], [0.46, 1.47, 0.12], [5.33, 9.25, 4.83], [8.18, 7.33, 10.07], [2.93, 10.15, 6.02], [2.74, 1.77, 8.5], [0.49, 8.64, 1.47], [5.13, 6.09, 1.03], [0.24, 5.53, 1.15], [1.39, 3.84, 6.11], [7.48, 6.68, 3.71], [5.77, 5.84, 8.41], [6.19, 3.51, 2.66], [10.32, 5.54, 8.18], [10.17, 9.34, 4.66]]}}, "density": {"method": "The volume that VASP's r²SCAN+rVV10 gave after the learned potential's quench.", "known_error": "It was 4% from the measured density (root mean square) in 45 oxide glasses and dense films.", "g_per_cm3": 6.79}, "thermal_conductivity": {"method": "Calculated by the harmonic theory of Allen and Feldman, in r²SCAN+rVV10 without spin, by our plane-wave PAW DFT code. That relaxed the cell's atoms again at its volume, to 0.003 eV/Å, and found its force constants by perturbation theory, at 500 eV and Γ. They were interpolated to 4×4×4 wavevectors, with the long-ranged forces of the Born charges. A mode's diffusivity sums its couplings to the others by the heat flux, and we gave that sum's delta function a Gaussian's standard deviation of 1.2 meV, which is four spacings of the lower half of the modes. The modes have Bose–Einstein statistics, and the structure is frozen at every temperature. Anharmonicity, the long free paths of sound waves, any electrons' heat and a film's interfaces are left out.", "known_error": "It usually reads low, and it failed its check on films. For about 55 bulk oxide glasses at room temperature, it gave a median 0.8 of the measured value, and 0.65 to 1.1 for eight in ten. About a quarter of those were measured as diffusivities, which we multiplied by our own heat capacities. For 19 oxide and nitride films the median was 0.8 too, but that range was 0.5 to 1.6, and it predicted the changes between one laboratory's films no better than assuming none. In–Zn and In–Ga–Zn oxides read 0.45 to 0.75, and no oxide of Hf or Zr could be checked. Other temperatures are nearly unchecked, and the cold values can be much lower still, as Si₃N₄'s was at 100 K.", "at_300_k_w_per_m_k": 0.957, "along_x_y_and_z_at_300_k_w_per_m_k": [0.991, 0.949, 0.93], "by_temperature_w_per_m_k": {"100 K": 0.413, "150 K": 0.607, "200 K": 0.76, "250 K": 0.873, "300 K": 0.957, "400 K": 1.06, "500 K": 1.12, "600 K": 1.16}}, "dielectric_response": {"method": "Perturbation theory in r²SCAN+rVV10 by our DFT code, on a shifted 2×2×2 mesh, with the ions' part from the harmonic modes at Γ. One soft mode can dominate that part in a cell.", "known_error": "These weren't themselves checked against measurements. In 356 oxide cells both constants were a median 2% above those of a method in VASP, whose static constant erred by about 25% against measured oxides. That one was 1.6 to 1.8 times too high for five of nine films with much La or Zr, and only 0.4 to 0.6 of the four highest measured constants, those of Nb₂O₅, SrTa₂O₆, LaLuO₃ and a bismuth borate.", "electronic_dielectric_constant": 5.14, "static_dielectric_constant": 26.8, "mean_born_charges_e": {"Hf": 5.3, "O": -2.56, "Ti": 4.99}}, "notes_on_the_results": {"remarks": ["One melt gave no relaxation. The relaxation stalled."]}, "run_times": ["r²SCAN+rVV10 relaxation, perturbation theory with a field and Allen–Feldman sums in our DFT code (99 atoms): 651 s on 16 vCPUs (AMD EPYC)."]}